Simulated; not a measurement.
{"film": "amorphous In–Ga–Zn oxide (In:Ga:Zn = 1:1:2)", "defect": "one added H", "series": "Added H atoms in amorphous In–Ga–Zn oxide (In:Ga:Zn = 1:1:2), from site to site", "method": "Plane-wave PAW DFT in our DFT code, at the one k-point (¼, ¼, ¼) and at the film's own fixed lattice. r²SCAN found the structures, with the middle of a smooth cutoff at 330 eV in the searches and then at 540 eV. HSE06, DD-PBE0 and HISS are single points at those structures, at 510 eV. DD-PBE0 has 1/ε∞ = 0.28 of exact exchange, by the film's calculated ε∞, and HISS is a double range-separated hybrid. An even number of electrons was relaxed without spin, and then tested for a lower magnetic state in r²SCAN, but in the hybrids only at saddles with a narrow gap. \"HSE06, relaxed\" is no single point, but has each structure converged again in HSE06. At each charge DFT relaxed starting structures about the site, and for a full shell that stayed there a learned potential proposed more. The lowest form at the site was taken, which needn't be the lowest in the cell. Where hops were searched, it then settled, step by step, into any lower minimum that it reaches with its electrons kept, either over less than 0.2 eV or, if that minimum is no hop away, by a way no higher than its lowest hop. Values are for the settled form unless they say otherwise. H was searched throughout one sphere, of radius 3.5 Å about an O, so its forms lie at different places. At +1 it's a hydroxyl. At −1 it was searched as H⁻ on metal, and separately as a hydroxyl beside two electrons that metals trap within 4.2 Å of the H, and a level takes the lower of those in each method unless it says otherwise. That second search mostly began by drawing two metals together as the O between them made way. It had no learned potential, hops or settling, so how fast its form arises is unknown, and charge 0 wasn't started from it. A formation energy has the Fermi level at the conduction edge, counts O from ½O₂ and H from ½H₂ at rest, and has Kumagai and Oba's correction for a charge's images. A level (q/q′) is the Fermi level at which those charges tie. Levels are counted from the same method's conduction edge in the perfect cell, with its atoms at rest, so a negative one is in the gap and a positive one in the band. That edge is at Γ, from a 2×2×2 mesh. Electrons that spread over more than a quarter of the atoms are the band's, and give no value. Atoms' shares and charges, lengths and harmonic wavenumbers are r²SCAN's. A free energy adds the ideal gas and three modes for each atom that comes or goes, and no other change in the film's vibrations or edges. To see whether the glass itself had relaxed, each full shell's form was undone, with any missing O put back in the best of up to 25 holes. A form one hop away wasn't, and may include such a gain. It's the end of one of the lowest few hops, and others may end lower. In, Ga and Zn count as bonded to O within 2.65, 2.35 and 2.5 Å, and to H within 2.45, 2.2 and 2.25. A bond to O is broken or made if it passes that by 0.15 Å on both sides. Coordinates are in Å from the O, the vacant site, the H or the middle of two H.", "film's_making": "The film is modelled by 8 cubic, periodic and stoichiometric cells of 162 atoms, with no surface and no hydrogen of their own. A learned potential cooled each from a melt, at 30 K/ps from 1,900 to 700 K, at no pressure. Most compositions were cooled more slowly, but those like this one then tend to crystallise. r²SCAN relaxed the cells to zero pressure, though a cube keeps a shear stress of about 1 GPa, and aged them: it put a vacancy (neutral, and +2) or a proton at each O, or a hydride beside each metal atom, relaxed, undid that and relaxed again, and kept any form that was over 0.04 eV lower with no O–O or metal–metal bond. A wider search can still find lower ones. A sputtered or ALD film isn't made so, and its structure may differ.", "known_errors": "At 34 sites r²SCAN's search was repeated with twice the effort and another seed. Of their 60 forms, 49 kept their energy within 0.05 eV. Seven came out lower, by up to 0.4 eV (about 30% of r²SCAN's gap), and four higher, by up to 0.75. Forms in five compositions were relaxed again in cells eight times as large, in r²SCAN at the lower cutoff and with no new search. Some bare vacancies then gave their electrons to the band, and fell by 0.4 to 1.5 eV (30% of r²SCAN's gap or more), so the small cell can hold forms that a film wouldn't. They were all three neutral ones whose filled level lay within 0.3 eV of the conduction edge, three of 13 from there to 0.7, and seven of nine at +1 within 0.6, but none of 13 deeper forms. With electrons kept at the defect, 39 levels moved by 0.05 eV (root mean square; 4% of that gap), and 81 formation energies by 0.06, but 20 others, in which more than five atoms move over 0.5 Å, by 0.18 (15%). At the same structures, 16 r²SCAN levels differed in VASP by 0.04 eV, and 40 formation energies by 0.07 (root mean squares; 3 and 5% of the gap). From each method's conduction edge, 29 levels lay on average 0.57 eV higher in r²SCAN than in the RPA with G₀W₀'s edge, and 0.40 higher in HSE06 (19 and 14% of G₀W₀'s gap). DD-PBE0's and HISS's differed from the RPA's by 2 and 5% of it (root mean squares), though their gaps are 17% wider. Those tests were made before the hydroxyl was searched at −1. With about twice the starts its energy stayed within 0.05 eV at 17 of 24 sites, fell at six, by up to 0.3 eV (about 25% of r²SCAN's gap), and rose at one, by 0.4. A site then also starts from the whole cell's other minima, which lowered about one in eight, by a median of 0.3 eV and up to 1.2. Others may be missed by as much. In cells eight times as large, 20 forms with two electrons trapped beside one H were relaxed again too. Five of the nine whose filled level lay over r²SCAN's conduction edge or within 0.3 eV of it gave them to the band, but none of 11 deeper ones. With their electrons kept, their levels moved by 0.05 eV (root mean square; 3% of r²SCAN's gap). With the hydroxyl, 13 r²SCAN levels differed in VASP by 0.02 eV (2% of the gap), and 11 lay on average 0.57 eV over the RPA's, HSE06's 0.36 over, DD-PBE0's 0.04 under and HISS's 0.06 over (19, 12, 1 and 2% of G₀W₀'s gap). The correction for images puts its whole charge at the H, which by a model of two point charges lowers its level by about 0.02 eV.", "lab_check": "We found no measured thermodynamic level or formation energy of this defect in an amorphous film, so those and their trends with composition are unchecked. r²SCAN and HSE06 make H a shallow donor in crystalline ZnO, In₂O₃ and β-Ga₂O₃, as H or muonium is observed to be, while DD-PBE0 and HISS put its (+1/−1) level 0.3 eV under β-Ga₂O₃'s conduction edge. In dense amorphous InGaZnO₄ each method makes the lowest H⁺ stabler than the lowest H⁻ up to the conduction edge, in all eight cells, and in HSE06 no neutral atom was stable at any of 58 sites, as measured carriers and muons imply. A hydroxyl beside two trapped electrons, which was searched after that check, is stabler than the cell's lowest H⁺ at the edge in one of them in DD-PBE0 and HISS, and in none in r²SCAN or HSE06. With no bar set, H⁻'s filled level there (at the 50 or so sites where it stood out from the valence band) was on average 27% shallower in HSE06 than a measured state that grows with H but may be OH's, and 3 to 6% deeper in HISS and DD-PBE0. Five of hydrogen's harmonic wavenumbers in crystalline ZnO and In₂O₃ were 5.3% from measured ones in r²SCAN (root mean square, with the stretches' anharmonicity taken out), which just misses our bar of 5%. HSE06's gap of amorphous InGaZnO₄ is 21% under measured ones, and DD-PBE0's and HISS's are 8 to 9% over.", "cell": {"atoms": "In18 Ga18 Zn36 O90", "side_Å": 12.81, "film's_density_g/cm³": 5.67}, "site": "cell 1, site 112, an O that was chosen at random, apart from its cell's others", "cell's_gap_eV": {"r²SCAN": 1.35, "HSE06": 2.51, "DD-PBE0": 3.5, "HISS": 3.42, "HSE06, relaxed": 2.56}, "calculated_static_permittivity_in_the_correction": 11.5, "charges": [{"charge": "+1", "starting_structures": "52, of which 15 went to another place or bonding", "hydrogen_is": "a hydroxyl", "hydrogen": [{"nearest_O_Å": 0.979, "next_O_Å": 1.78, "between_those_O_Å": 2.69, "nearest_O's_metals": "Zn at 1.96 Å (4 O), In at 2.13 Å (5 O)", "Bader_charge_e": 0.6}], "from_the_chosen_site_Å": 3.07, "film's_change": {"furthest_move": "Zn by 0.74 Å", "move_over_0.5_Å": "2 Zn, 1 In and 3 O", "bonds_broken": "2 In–O and 2 Zn–O", "bonds_made": "1 Ga–O and 3 Zn–O"}, "atoms_within_3.5_Å_xyz": "H 0.00 0.00 0.00; O 0.26 -0.82 -0.46; O -1.14 1.03 0.90; Zn 1.78 -1.29 0.68; In -1.78 1.45 -1.04; Zn -2.20 -0.70 1.17; In 0.22 -0.79 -2.59; O 1.82 0.01 2.08; O -0.28 1.34 -2.44; O -3.04 -0.31 -0.60; Zn 0.35 -0.14 3.14; O -1.52 -2.41 1.67", "H's_wavenumbers_cm⁻¹": [3427, 1135, 716], "formation_energy_eV": {"r²SCAN": -1.21, "HSE06": -0.95, "DD-PBE0": -0.52, "HISS": -0.44, "HSE06, relaxed": -0.92}, "of_which_the_images'_correction_in_r²SCAN_eV": 0.1}, {"charge": "0", "searched_without": "any start from the hydroxyl beside trapped electrons, which with one electron may be a form too, and the lowest", "starting_structures": "2, of which 2 gave electrons to the conduction band", "no_form": "r²SCAN found none here, and the hybrids weren't tried."}, {"charge": "−1", "searched_as": "H⁻ on metal", "starting_structures": "45, of which 4 went to another place or bonding and 2 gave electrons to the conduction band", "hydrogen_is": "H on metal", "hydrogen": [{"nearest_O_Å": 2.295, "its_metals": "Ga at 1.56 Å (3 O), Zn at 2.06 Å (4 O)", "Bader_charge_e": -0.42}], "from_the_chosen_site_Å": 2.49, "film's_change": {"furthest_move": "O by 1.44 Å", "move_over_0.5_Å": "3 O, 6 Zn, 2 Ga and 1 In", "bonds_broken": "2 In–O, 1 Ga–O and 3 Zn–O", "bonds_made": "2 In–O, 1 Ga–O and 6 Zn–O"}, "atoms_within_3.5_Å_xyz": "H 0.00 0.00 0.00; Ga 0.50 0.47 1.40; Zn 0.16 0.13 -2.05; O -0.94 -1.57 -1.38; Ga -2.41 -0.69 -0.65; O 2.02 0.47 -1.69; O -0.33 2.16 1.60; Zn -1.55 2.23 -0.14; O -1.07 1.64 -1.91; O 2.34 0.69 1.27; O -2.62 0.72 0.46; O 0.30 -0.78 2.71; Ga 2.67 1.56 -0.31", "H's_wavenumbers_cm⁻¹": [1982, 712, 600], "highest_filled_Kohn–Sham_level_with_over_8%_on_H,_where_near_or_over_the_valence_edge_eV": {"HSE06": -2.27, "DD-PBE0": -3.25, "HISS": -3.14, "HSE06, relaxed": -2.32}, "formation_energy_eV": {"r²SCAN": 0.78, "HSE06": 0.6, "DD-PBE0": 0.17, "HISS": 0.21, "HSE06, relaxed": 0.55}, "of_which_the_images'_correction_in_r²SCAN_eV": 0.15}, {"charge": "−1", "searched_as": "a hydroxyl beside two trapped electrons", "starting_structures": "98, of which 30 gave electrons to the conduction band, 11 went to another place or bonding and 5 trapped their charge elsewhere in the film", "hydrogen_is": "a hydroxyl", "hydrogen": [{"nearest_O_Å": 0.986, "next_O_Å": 1.91, "between_those_O_Å": 2.86, "nearest_O's_metals": "Ga at 2.07 Å (5 O), In at 2.21 Å (6 O), In at 2.46 Å (5 O)", "Bader_charge_e": 0.61}], "trapped_electrons": {"of_the_highest_filled_level": "In with 4 O has 19% (and gains 0.72 e), Ga with 3 O has 15% (and gains 0.47 e)", "closest_of_those_metals": "In–Ga at 2.56 Å, against 3.44 in the perfect film"}, "from_the_chosen_site_Å": 1.15, "film's_change": {"furthest_move": "O by 2.95 Å", "move_over_0.5_Å": "10 O, 2 In and 3 Zn", "bonds_broken": "6 In–O, 1 Ga–O and 3 Zn–O", "bonds_made": "3 In–O, 3 Ga–O and 5 Zn–O"}, "atoms_within_3.5_Å_xyz": "H 0.00 0.00 0.00; O 0.73 -0.22 0.63; O -1.43 0.92 -0.85; Ga 1.78 1.55 0.86; In -0.12 -0.49 2.65; Ga -1.83 -0.37 -2.11; O 0.49 2.81 0.31; O -0.56 -2.82 0.09; O -1.75 0.93 2.26; In 1.42 -2.57 0.70; O -0.31 -1.21 -2.81; Zn -0.73 2.55 -1.60; Zn -2.83 1.17 0.55; O 3.01 1.00 -0.37; O 1.11 1.47 2.66", "H's_wavenumbers_cm⁻¹": [3347, 1009, 858], "trapped_electrons'_Kohn–Sham_level_eV": {"r²SCAN": -0.77, "HSE06": -1.49, "DD-PBE0": -2.39, "HISS": -2.1}, "formation_energy_eV": {"r²SCAN": 0.11, "HSE06": -0.09, "DD-PBE0": -0.46, "HISS": -0.12}, "of_which_the_images'_correction_in_r²SCAN_eV": 0.07, "relaxed_at_+1,_in_r²SCAN_at_the_lower_cutoff": {"over_the_form_given_at_+1_eV": 1.13, "film's_furthest_atom_from_its_first_place_Å": 3.08}}], "level_(+1/−1)_from_the_conduction_edge_eV": {"r²SCAN": 0.66, "HSE06": 0.43, "DD-PBE0": 0.03, "HISS": 0.16}, "that_level_with_each_form_at_−1_eV": {"searched as H⁻ on metal": {"r²SCAN": 1.0, "HSE06": 0.78, "DD-PBE0": 0.34, "HISS": 0.33, "HSE06, relaxed": 0.73}, "searched as a hydroxyl beside two trapped electrons": {"r²SCAN": 0.66, "HSE06": 0.43, "DD-PBE0": 0.03, "HISS": 0.16}}, "stable_charge_at_the_conduction_edge,_before_any_hop": {"r²SCAN": "+1", "HSE06": "+1", "DD-PBE0": "+1", "HISS": "+1"}, "those_methods_agree_on_it": true, "notes": ["In the second form at −1, relaxing in HSE06 led to another structure, with a move of 0.5 Å, so that has no value.", "In the second form at −1, the film doesn't go back once the defect is undone, but in r²SCAN stays 1.11 eV over where it began."], "note_on_the_runs": "A run of rough relaxations has up to four, with the time of all and the steps of the longest.", "run_times": ["rough r²SCAN relaxations of a search, in our DFT code, 32 runs (162 to 163 atoms): 61 to 644 s each on 8 vCPUs (AMD EPYC, Intel Xeon).", "relaxations with a learned potential, and not DFT, 2 runs (163 atoms): 6 to 7 s each on one shared H100.", "r²SCAN relaxation and single point, in our DFT code, 6 runs (162 to 163 atoms): 150 to 346 s each on 8 vCPUs (AMD EPYC, Intel Xeon).", "single points in HSE06, DD-PBE0, HISS, with the search for lower states, in our DFT code, 3 runs (162 to 163 atoms): 40 to 45 s each on one H200.", "HSE06 relaxation and single point, in our DFT code, 3 runs (162 to 163 atoms): 21 to 43 s each on one H200.", "r²SCAN force constants by finite differences, in our DFT code, 3 runs (163 atoms): 158 to 490 s each on 8 vCPUs (AMD EPYC, Intel Xeon).", "the molecule H₂ in each method, in our DFT code (2 atoms): 43 s on one H200.", "rough r²SCAN relaxations of a search, in our DFT code, 27 runs (162 to 163 atoms): 193 to 1,988 s each on 4 vCPUs (AMD EPYC, Intel Xeon).", "single points in HSE06, DD-PBE0, HISS, with the search for lower states, in our DFT code (163 atoms): 41 s on one H100.", "HSE06 relaxation and single point, in our DFT code (163 atoms): 26 s on one H100.", "rough r²SCAN relaxations of a search, in our DFT code (162 atoms): 8 s on one H200.", "r²SCAN relaxation and single point, in our DFT code (162 atoms): 14 s on one H200.", "single points in r²SCAN, HSE06, DD-PBE0, HISS, with the search for lower states, in our DFT code (162 atoms): 114 s on one H200.", "single points in HSE06, with the search for lower states, in our DFT code (162 atoms): 39 s on one H200."]}